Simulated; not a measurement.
{"formula": "AlOCl", "space_group": "Pmmn", "property": "Bader charges", "method": {"name": "r²SCAN+rVV10, with Bader's analysis of the density", "program": "our DFT code", "known_error": "In our tests on over 100 crystals, our DFT code's and VASP's mean charges of an element differed by 0.01 e in the median, and by about 0.3 e at most, in perchlorates, where our DFT code's match a calculation with all the electrons."}, "notes": ["A Bader charge is not an oxidation state: in a salt it's usually smaller, and in an alloy it also counts how the atoms share the space.", "Our own script averages the atoms' charges, and gives any maximum of the density on a bond between two like atoms of a non-metal or metalloid to those atoms.", "The remaining notes are on the crystal's structure and ground state.", "The gap in r²SCAN+rVV10 is typically 20 to 30% too narrow, by our tests."], "structure": {"origin_choice": 2, "cell": {"a": 3.142, "b": 3.612, "c": 7.787}, "sites": [["Al", "2a", 0.25, 0.25, 0.1056], ["O", "2b", 0.25, 0.75, 0.0496], ["Cl", "2b", 0.25, 0.75, 0.6797]], "relaxed_in": "r²SCAN+rVV10", "starting_structure": "a calculated one from the Materials Project"}, "values": {"mean_charges_e": {"Al": 2.56, "O": -1.73, "Cl": -0.83}, "mean_basin_volumes_Å3": {"Al": 3.5, "O": 12.9, "Cl": 27.8}}, "ground_state": {"method": "r²SCAN+rVV10", "program": "our DFT code", "energy_above_hull_meV_per_atom": 5, "magnetic_order": "none"}, "notes_on_the_results": {"notes": ["The remaining notes are on the crystal's structure and ground state.", "An estimate puts this formula's other structure higher. It rests on a stored DFT result in our DFT code's r²SCAN, shifted by a fit to the scale of our DFT code's r²SCAN+rVV10. Only the shift depends on a structure that a learned potential relaxed."]}, "run_times": {"this_property": ["Our DFT code, r²SCAN+rVV10 single point with Bader charges (6 atoms, 400 k-points): 10 s on 4 vCPUs (AMD EPYC)."]}}